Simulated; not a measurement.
{"material": "amorphous Ga₅₃Zn₃₃W₁₄ oxide", "nominal_atomic_percent": {"Ga": 20.83, "O": 60.71, "W": 5.5, "Zn": 12.97}, "how_its_cells_were_made": "The learned potential PET-MAD-S 1.6 cooled 6 melts of about 99 atoms (starting temperature 2900 to 3100 K) at 63 to 69 K/ps, with its pressure corrected to DFT's, to 45% of their starting temperature, and then to 300 K in a few ps. VASP, in r²SCAN+rVV10 without spin, then relaxed each glass's atoms and volume at 0 K. Springs kept the hot anions from pairing. So fast a quench leaves more disorder than a real glass has, and the composition may really crystallise or unmix.", "cell": "Number 2 of 6. One cell's values scatter about the glass's.", "atoms_in_the_cell": {"Ga": 20, "O": 60, "W": 6, "Zn": 12}, "structure": {"method": "A learned potential's quench, last relaxed in r²SCAN+rVV10 by our DFT code.", "cubic_cell_side_angstrom": 10.825, "positions_angstrom": {"Ga": [[8.13, 1.54, 5.17], [1.87, 2.45, 5.52], [10.36, 10.1, 1.05], [5.03, 9.95, 2.75], [7.15, 4.55, 3.87], [7.45, 10.54, 7.79], [8.88, 6.26, 1.63], [2.32, 2.5, 8.84], [0.94, 7.17, 2.2], [4.13, 4.59, 9.7], [10.18, 10.2, 8.58], [9.67, 7.48, 7.93], [4.85, 1.34, 8.3], [0.8, 4.97, 10.43], [2.49, 10.04, 7.51], [0.14, 0.13, 5.54], [1.11, 8.02, 10.35], [7.57, 0.84, 1.82], [8.84, 9.75, 3.6], [6.43, 8.5, 0.86]], "O": [[8.76, 9.98, 1.77], [8.73, 9.16, 7.9], [5.06, 0.64, 4.0], [0.17, 8.41, 8.88], [4.2, 2.99, 8.74], [0.69, 10.38, 7.23], [7.17, 0.19, 6.02], [6.28, 2.29, 1.98], [1.3, 2.74, 7.26], [10.23, 6.42, 2.91], [2.07, 8.15, 3.21], [8.17, 8.28, 4.33], [8.68, 1.8, 0.67], [9.71, 5.38, 0.15], [4.98, 8.18, 1.99], [4.54, 6.25, 9.06], [3.16, 2.61, 2.29], [1.73, 0.77, 4.86], [0.87, 3.37, 4.14], [0.09, 5.72, 8.77], [7.43, 3.17, 5.08], [8.15, 0.67, 3.59], [2.52, 5.45, 2.92], [10.38, 3.34, 9.55], [10.53, 0.01, 10.24], [5.6, 9.74, 7.43], [10.6, 9.78, 4.21], [5.43, 4.64, 6.69], [7.66, 5.85, 5.09], [4.15, 0.83, 0.06], [6.29, 10.32, 1.44], [0.08, 8.37, 1.03], [9.86, 1.56, 5.78], [1.72, 1.69, 10.5], [4.57, 6.62, 4.78], [0.96, 0.31, 1.74], [0.81, 3.84, 1.3], [10.4, 6.83, 6.37], [2.7, 5.39, 6.4], [6.47, 0.87, 8.94], [8.94, 4.0, 7.55], [5.87, 8.55, 9.85], [7.77, 7.35, 0.8], [3.08, 0.69, 8.39], [5.3, 4.36, 3.88], [1.61, 6.49, 0.44], [4.86, 1.43, 6.41], [3.29, 10.5, 2.22], [4.97, 4.26, 0.43], [7.88, 4.82, 2.25], [3.36, 3.34, 4.89], [8.37, 6.36, 8.67], [5.58, 9.19, 4.48], [6.05, 7.32, 7.09], [2.3, 4.26, 9.64], [7.58, 3.88, 9.91], [2.34, 9.48, 10.52], [3.3, 8.48, 8.16], [3.46, 9.92, 5.92], [9.0, 0.91, 8.29]], "W": [[2.55, 0.2, 0.56], [4.21, 4.98, 5.47], [5.14, 10.56, 5.73], [9.03, 4.77, 9.28], [1.88, 3.8, 2.72], [5.02, 7.87, 8.42]], "Zn": [[3.76, 7.24, 3.1], [7.96, 1.77, 9.75], [1.7, 10.08, 3.44], [7.42, 4.56, 6.54], [4.67, 2.44, 0.88], [10.57, 1.94, 0.1], [0.99, 5.71, 7.09], [10.15, 2.4, 7.55], [6.83, 3.94, 0.94], [4.98, 2.47, 3.65], [9.45, 6.88, 4.71], [6.54, 7.56, 5.12]]}}, "density": {"method": "The volume that VASP's r²SCAN+rVV10 gave after the learned potential's quench.", "known_error": "It was 4% from the measured density (root mean square) in 45 oxide glasses and dense films.", "g_per_cm3": 5.55}, "thermal_conductivity": {"method": "Calculated by the harmonic theory of Allen and Feldman, in r²SCAN+rVV10 without spin, by our plane-wave PAW DFT code. That relaxed the cell's atoms again at its volume, to 0.003 eV/Å, and found its force constants by perturbation theory, at 500 eV and Γ. They were interpolated to 4×4×4 wavevectors, with the long-ranged forces of the Born charges. A mode's diffusivity sums its couplings to the others by the heat flux, and we gave that sum's delta function a Gaussian's standard deviation of 1 meV, which is four spacings of the lower half of the modes. The modes have Bose–Einstein statistics, and the structure is frozen at every temperature. Anharmonicity, the long free paths of sound waves, any electrons' heat and a film's interfaces are left out.", "known_error": "It usually reads low, and it failed its check on films. For about 55 bulk oxide glasses at room temperature, it gave a median 0.8 of the measured value, and 0.65 to 1.1 for eight in ten. About a quarter of those were measured as diffusivities, which we multiplied by our own heat capacities. For 19 oxide and nitride films the median was 0.8 too, but that range was 0.5 to 1.6, and it predicted the changes between one laboratory's films no better than assuming none. In–Zn and In–Ga–Zn oxides read 0.45 to 0.75, and no oxide of Hf or Zr could be checked. Other temperatures are nearly unchecked, and the cold values can be much lower still, as Si₃N₄'s was at 100 K.", "at_300_k_w_per_m_k": 0.685, "along_x_y_and_z_at_300_k_w_per_m_k": [0.677, 0.719, 0.661], "by_temperature_w_per_m_k": {"100 K": 0.408, "150 K": 0.523, "200 K": 0.597, "250 K": 0.649, "300 K": 0.685, "400 K": 0.732, "500 K": 0.758, "600 K": 0.774}}, "dielectric_response": {"method": "Perturbation theory in r²SCAN+rVV10 by our DFT code, on a shifted 2×2×2 mesh, with the ions' part from the harmonic modes at Γ. One soft mode can dominate that part in a cell.", "known_error": "These weren't themselves checked against measurements. In 356 oxide cells both constants were a median 2% above those of a method in VASP, whose static constant erred by about 25% against measured oxides. That one was 1.6 to 1.8 times too high for five of nine films with much La or Zr, and only 0.4 to 0.6 of the four highest measured constants, those of Nb₂O₅, SrTa₂O₆, LaLuO₃ and a bismuth borate.", "electronic_dielectric_constant": 3.67, "static_dielectric_constant": 12.0, "mean_born_charges_e": {"Ga": 2.99, "O": -1.97, "W": 5.31, "Zn": 2.23}}, "run_times": ["r²SCAN+rVV10 relaxation, perturbation theory with a field and Allen–Feldman sums in our DFT code (98 atoms): 596 s on 16 vCPUs (AMD EPYC)."]}